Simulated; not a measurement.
{"film": "amorphous GeSe", "guest": "Sn", "method": "Plane-wave PAW DFT in our DFT code, at Γ, in fixed periodic cells with one added atom of the guest. Many starts were proposed by a learned potential, and r²SCAN found every structure here, with a cutoff of 330 eV, coarse grids and a held total spin. Energies are single points at those structures, with a free spin and the program's search for lower electronic states, in r²SCAN, r²SCAN+rVV10 and PBEsol at 570 eV, and in HSE06 and DD-PBE0 at 510 eV. (The cutoffs are smooth, and the program's warnings quote their upper ends, 10% higher.) Another method may prefer another site, spin or path than r²SCAN's. DD-PBE0 is PBE0 with 1/ε∞ of exact exchange, here 0.11. A full shell with a wide gap was tested for a magnetic state only in r²SCAN. There is no spin–orbit coupling, and no thermal or zero-point term. A cell's highest filled and lowest empty Kohn–Sham levels are given where they lie at the guest, shifted for its images, which can put them outside the gap.", "cells": "The film is modelled by 6 periodic cells, with no surface, which were chosen from 10 for a low energy and a wide gap. First a learned NEP potential quenched them from the melt at a median rate of about 0.5 K/ps under 0.3 GPa, and the learned PET-MAD-S 1.6 annealed those. r²SCAN, in an earlier build of our DFT code, then aged each by keeping whichever of over 100 local disturbances lowered it, and r²SCAN+rVV10 relaxed it to zero stress. This record uses 2 of them.", "check_against_measurements": "We found no measured energy of solution or charge level to check these against. In As₂Se₃, cells with Cu, Ag or Au are stablest at −1 at mid-gap, while tracers of all three drift as about +1 in the real glass. In HSE06, +1 lies under 0.1 eV higher (4% of the gap or less). The guest's Bader charge is nearly the same at both, so the glass holds the two further electrons. Ten ions' bonds in silica, two silicate glasses and As₂Se₃ were a mean of 3.7% from those in X-ray absorption, and mostly too long, which missed our mark of 3%. The measured ions have compensating charges nearby, which these lack, and six are in a glass of another composition.", "known_errors": "Cells scatter by a median 0.14 eV, and in 10 trials another seed's first search moved the stablest energy by a mean of 0.15 eV (each about 6% of a typical one), and at worst by 0.65 eV. In cells four times as large, 9 energies at charge +1 moved by a mean of 0.02 eV (about 1%), 16 at +2 by 0.10 eV (2%), and 10 at higher charges by 0.25 eV (5%), and at worst by 0.53 eV. About a tenth of charged sites have a potential that is centred away from the guest, and can be further off. VASP's r²SCAN, at the same structures, differed from 21 energies of solution by a mean of 0.04 eV (1.5%). A search twice as hard found a site over 0.1 eV lower for 16 of 81 charges, and ended that much higher for 3. Real films have rarer and deeper sites, and other defects, than a few small cells do, and their density may differ.", "film_alone": {"atoms_in_a_cell": {"Ge": 52, "Se": 52}, "density_g_per_cm3": 4.72, "r²SCAN_permittivity_at_Γ_as_a_median_of_three_cells": {"static": 15.19, "optical": 8.98}, "gap_at_Γ_eV": {"r²SCAN": 0.98, "r²SCAN+rVV10": 0.97, "PBEsol": 0.78, "HSE06": 1.33, "DD-PBE0": 1.3}}, "definitions": "An energy of solution is that of moving one atom from its own crystal (white (β) Sn, relaxed in each semilocal method on a dense mesh), or from the vacuum, to the lowest site found in a cell. Any electrons go to or from the middle of that method's gap. A real contact sets another Fermi level, and each eV higher adds the charge × 1 eV, so a negative energy needn't mean that the metal dissolves. A charge is the whole cell's, and needn't be the guest's oxidation state. Its images are corrected by Kumagai and Oba's scheme. Charges from 0 to +4 were tried. A learned potential relaxed over 100 starts in a cell, in its voids and its bonds, and at each charge r²SCAN relaxed the lowest few and some others. The guest replaces no atom, so a slow reaction with the film could end lower. A charge has values only if r²SCAN leaves no loose electron, hole or spin in the film in at least half of the cells, though the film's own bonds may take up or give a pair of electrons. A level under 0 or over the gap lies in a band. Two of the film's atoms count as bonded up to 0.33 Å over their covalent radii's sum, unless both are Si, Ge, B or P and they share two or more N, O or C neighbours. A bond is listed as broken or made only if their distance also changes by over 0.5 Å, and a metal's contacts with metals, Si or Ge aren't listed.", "stablest_charge_at_mid-gap": {"r²SCAN": "0", "r²SCAN+rVV10": "0", "PBEsol": "0", "HSE06": "0", "DD-PBE0": "0"}, "its_mean_energy_of_solution_eV": {"from_its_crystal": {"r²SCAN": -0.06, "r²SCAN+rVV10": -0.2, "PBEsol": -0.3}, "from_the_free_atom": {"r²SCAN": -3.19, "r²SCAN+rVV10": -3.59, "PBEsol": -3.87, "HSE06": -3.03, "DD-PBE0": -3.11}}, "references'_moments_μB": {"the_free_atom": 2.0}, "mean_charge_levels_over_the_valence_edge_eV": {"r²SCAN": {"+4/+2": -0.18, "+2/0": 0.32}, "r²SCAN+rVV10": {"+4/+2": -0.2, "+2/0": 0.31}, "PBEsol": {"+4/+2": -0.25, "+2/0": 0.28}, "HSE06": {"+4/+2": 0.03, "+2/0": 0.52}, "DD-PBE0": {"+4/+2": 0.01, "+2/0": 0.51}}, "methods_agree_on": {"the_stablest_charge": true, "the_sign_from_its_crystal": true, "the_sign_from_the_free_atom": true}, "by_charge": {"0": {"mean_from_its_crystal_eV": {"r²SCAN": -0.06, "r²SCAN+rVV10": -0.2, "PBEsol": -0.3}, "mean_from_the_free_atom_eV": {"r²SCAN": -3.19, "r²SCAN+rVV10": -3.59, "PBEsol": -3.87, "HSE06": -3.03, "DD-PBE0": -3.11}, "r²SCAN_lowest_sites": {"cell 1": {"from_its_crystal_eV": -0.17, "the_same_in_VASP_6.6.1_eV": -0.19, "film's_bonds_changed": {"broken": {"Ge–Se": 3}, "made": {"Ge–Se": 3}}, "neighbours_Å": "Se 2.76, Se 2.82, Se 2.85", "guest's_Bader_charge_e": 0.93, "cell's_moment_μB": 0, "atoms_within_3.6_Å_of_the_guest_xyz": "Se 1.46 2.19 0.84; Se 2.03 -1.72 -0.95; Se -0.05 1.33 -2.52; Se -3.08 0.70 -0.71; Se 1.03 -1.08 3.06; Se -2.00 1.39 2.64"}, "cell 2": {"from_its_crystal_eV": 0.05, "film's_bonds_changed": {"broken": {"Ge–Se": 1}}, "neighbours_Å": "Ge 2.72, Se 2.78, Se 2.86", "guest's_Bader_charge_e": 0.8, "cell's_moment_μB": 0, "atoms_within_3.6_Å_of_the_guest_xyz": "Ge -1.61 2.07 -0.72; Se 1.24 0.36 -2.46; Se 1.39 2.11 1.35; Se 1.92 -2.56 -1.01; Se -1.28 0.54 3.10; Se -2.08 -2.21 -1.53; Se 2.08 -1.49 2.53"}}}, "+1": {"mean_from_its_crystal_eV": {"r²SCAN": 0.33, "r²SCAN+rVV10": 0.18, "PBEsol": -0.03}, "mean_from_the_free_atom_eV": {"r²SCAN": -2.8, "r²SCAN+rVV10": -3.21, "PBEsol": -3.59, "HSE06": -2.68, "DD-PBE0": -2.76}, "r²SCAN_lowest_sites": {"cell 1": {"from_its_crystal_eV": 0.3, "the_same_in_VASP_6.6.1_eV": 0.3, "charge_correction_in_that_eV": 0.11, "film's_bonds_changed": {"broken": {"Ge–Ge": 1, "Ge–Se": 2}, "made": {"Ge–Se": 5}}, "neighbours_Å": "Se 2.76, Se 2.80, Se 2.83, Ge 3.01", "guest's_Bader_charge_e": 0.89, "cell's_moment_μB": 1.0, "atoms_within_3.6_Å_of_the_guest_xyz": "Se -2.30 0.18 -1.52; Se -1.66 -1.60 1.59; Se -0.36 2.49 1.30; Ge 1.91 -0.09 2.33; Se -0.38 -3.15 -1.21; Se 3.13 1.39 0.76"}, "cell 2": {"from_its_crystal_eV": 0.35, "charge_correction_in_that_eV": 0.07, "film's_bonds_changed": {"broken": {"Ge–Se": 1}}, "neighbours_Å": "Ge 2.77, Se 2.80, Se 2.81, Se 2.92, Ge 3.11", "guest's_Bader_charge_e": 0.84, "cell's_moment_μB": 1.0, "guest's_Hirshfeld_moment_μB": 0.14, "atoms_within_3.6_Å_of_the_guest_xyz": "Ge -1.38 1.81 -1.59; Se -1.37 0.77 2.32; Se 1.47 2.36 0.42; Se 2.14 -1.35 1.46; Ge -1.21 -2.85 0.34; Se 1.79 -1.93 -2.04; Ge 1.32 -3.19 0.06; Se 0.11 1.08 -3.41"}}}, "+2": {"mean_from_its_crystal_eV": {"r²SCAN": 0.29, "r²SCAN+rVV10": 0.14, "PBEsol": -0.09}, "mean_from_the_free_atom_eV": {"r²SCAN": -2.84, "r²SCAN+rVV10": -3.24, "PBEsol": -3.66, "HSE06": -2.74, "DD-PBE0": -2.82}, "r²SCAN_lowest_sites": {"cell 1": {"from_its_crystal_eV": 0.31, "the_same_in_VASP_6.6.1_eV": 0.31, "charge_correction_in_that_eV": 0.35, "film's_bonds_changed": "none", "neighbours_Å": "Se 2.78, Se 2.83, Se 2.83, Ge 3.04", "guest's_Bader_charge_e": 0.91, "cell's_moment_μB": 0, "atoms_within_3.6_Å_of_the_guest_xyz": "Se -2.32 0.12 -1.53; Se -1.65 -1.65 1.59; Se -0.38 2.45 1.37; Ge 1.95 -0.35 2.30; Se -0.42 -3.14 -1.13; Se 3.14 1.15 0.71; Se 1.22 1.85 -2.69"}, "cell 2": {"from_its_crystal_eV": 0.27, "charge_correction_in_that_eV": 0.3, "film's_bonds_changed": "none", "neighbours_Å": "Se 2.75, Se 2.77, Se 2.89", "guest's_Bader_charge_e": 0.9, "cell's_moment_μB": 0, "atoms_within_3.6_Å_of_the_guest_xyz": "Se 1.89 -1.28 1.53; Se 1.36 2.35 0.52; Se -1.42 0.71 2.42; Se 0.13 0.94 -3.12; Se 1.67 -2.06 -1.92; Ge -1.42 -2.94 0.44; Ge 1.14 -3.25 0.20; Ge -1.54 2.40 -2.00"}}}, "+4": {"mean_from_its_crystal_eV": {"r²SCAN": 1.64, "r²SCAN+rVV10": 1.52, "PBEsol": 1.2}, "mean_from_the_free_atom_eV": {"r²SCAN": -1.49, "r²SCAN+rVV10": -1.87, "PBEsol": -2.37, "HSE06": -1.47, "DD-PBE0": -1.54}, "r²SCAN_lowest_sites": {"cell 1": {"from_its_crystal_eV": 1.84, "the_same_in_VASP_6.6.1_eV": 1.85, "charge_correction_in_that_eV": 1.04, "film's_bonds_changed": {"broken": {"Ge–Se": 4, "Ge–Ge": 1}, "made": {"Ge–Ge": 1, "Ge–Se": 5}}, "neighbours_Å": "Se 2.89, Se 2.95, Se 3.02, Se 3.04, Se 3.13", "guest's_Bader_charge_e": 0.96, "cell's_moment_μB": 0, "atoms_within_3.6_Å_of_the_guest_xyz": "Se -2.47 -1.38 -0.55; Se -1.17 0.93 2.54; Se -1.19 2.05 -1.87; Se 0.84 -0.57 -2.86; Se 0.95 -2.33 1.86; Se 2.17 2.56 0.11"}, "cell 2": {"from_its_crystal_eV": 1.43, "charge_correction_in_that_eV": 1.11, "film's_bonds_changed": {"made": {"Ge–Se": 1}}, "neighbours_Å": "Se 2.86, Se 2.88, Se 2.90, Se 2.92, Ge 3.15", "guest's_Bader_charge_e": 0.97, "cell's_moment_μB": 0, "atoms_within_3.6_Å_of_the_guest_xyz": "Se -1.43 0.00 -2.47; Se 2.74 0.16 -0.87; Se -0.34 -2.85 -0.42; Se -2.70 -0.53 1.00; Ge -0.63 3.09 0.05; Se 0.07 -1.36 3.05"}}}}, "charges_with_no_value": {"+3": "In r²SCAN a hole lies in the film, or in a new bond between its anions, in most or all of the cells."}, "doubts": ["Some of these results are doubtful; see the notes after them."], "notes_on_the_results": {"doubts": ["No lower charge than the stablest was tried.", "At charge +1 in cell 1, in r²SCAN, r²SCAN+rVV10 and PBEsol, an electron lies in the film, away from the guest.", "At charge +1 in cell 1, in HSE06 and DD-PBE0, much of the spin lies in the film, away from the guest.", "At charge +1 in cell 1, the program questions the state or energy in r²SCAN, r²SCAN+rVV10 and PBEsol (unconfirmed_state)."]}, "run_times": ["relaxations with a learned potential, and not DFT, 20 runs (105 atoms): 3 to 19 s each on one shared H100.", "relaxations at each charge, in r²SCAN at the searches' cutoff, in our DFT code, 2 runs (105 atoms): 131 to 155 s each on one H100.", "single points in r²SCAN, then r²SCAN+rVV10, then PBEsol, with the search for lower states, in our DFT code, 10 runs (104 to 105 atoms): 242 to 1,817 s each on 8 vCPUs (AMD EPYC, AMD EPYC 9755).", "single points in HSE06, then DD-PBE0, with the search for lower states, in our DFT code, 2 runs (104 atoms): 42 to 49 s each on one H200.", "relaxations at each charge, in r²SCAN at the searches' cutoff, in our DFT code (105 atoms): 1,137 s on 4 vCPUs (AMD EPYC 9755).", "relaxations of the film with the guest taken out, in r²SCAN at the searches' cutoff, in our DFT code, 2 runs (104 atoms): 820 to 1,097 s each on 4 vCPUs (AMD EPYC 9755).", "single points in r²SCAN, with the search for lower states, in our DFT code (104 atoms): 504 s on 8 vCPUs (AMD EPYC 9755).", "single points in HSE06, then DD-PBE0, with the search for lower states, in our DFT code, 8 runs (105 atoms): 47 to 72 s each on one H100.", "the free atom in r²SCAN, in our DFT code (1 atoms): 185 s on 8 vCPUs (AMD EPYC).", "the free atom in r²SCAN+rVV10, in our DFT code (1 atoms): 380 s on 8 vCPUs (AMD EPYC).", "the free atom in PBEsol, in our DFT code (1 atoms): 100 s on 8 vCPUs (AMD EPYC).", "the free atom in HSE06, in our DFT code (1 atoms): 107 s on 8 vCPUs (AMD EPYC).", "the free atom in DD-PBE0, in our DFT code (1 atoms): 70 s on 8 vCPUs (AMD EPYC).", "the guest's own crystal, relaxed in r²SCAN, in our DFT code (4 atoms): 27 s on 8 vCPUs (AMD EPYC).", "the guest's own crystal, relaxed in r²SCAN+rVV10, in our DFT code (4 atoms): 42 s on 8 vCPUs (AMD EPYC).", "the guest's own crystal, relaxed in PBEsol, in our DFT code (4 atoms): 17 s on 8 vCPUs (AMD EPYC)."]}